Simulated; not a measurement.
{"formula": "SbSI", "space_group": "Pnma", "property": "a U for most anions' p and metals' d shells, and the gap", "method": {"name": "ACBN0, starting from the crystal as relaxed in r²SCAN+rVV10", "program": "Octopus 16.4; Quantum ESPRESSO 7.5", "run_in": "PBEsol+U by ACBN0", "as_run": ["Octopus calculated a U, less its J, for each shell below, from its own orbitals and occupations by ACBN0, self-consistently in PBEsol, without spin or spin–orbit coupling and with no atom moved."], "by_quantity": ["band gap: PBEsol with ACBN0's U's"], "in_general": "ACBN0 gives most anions' p shells and most metals' filled or filling d shells a U, from their Hartree–Fock energy, self-consistently in PBEsol without spin–orbit coupling. Its orbitals aren't orthogonalised, which can change gaps by 1 eV. A magnet starts from its ground state's order, and its orbitals' states aren't searched. On 67 crystals, four magnetic, our tests missed measured gaps by 0.5 eV on average, and by up to 2.4. Octopus calculates the U's and the bands, and Quantum ESPRESSO checks the gap with the same U's. Our own scripts read the gaps from them."}, "notes": ["Octopus calculated a U, less its J, for each shell below, from its own orbitals and occupations by ACBN0, self-consistently in PBEsol, without spin or spin–orbit coupling and with no atom moved.", "The band edges were sought on the k-mesh, and at the ground state's own edges and nearest valleys."], "values": {"band_gap_by_ACBN0_in_eV": 1.76, "mean_U_of_the_most_electronegative_anion's_p_shell_by_ACBN0_in_eV": 1.4}, "structure": {"cell": {"a": 8.633, "b": 4.087, "c": 10.227}, "sites": [["Sb", "4c", 0.1176, 0.25, 0.1238], ["S", "4c", 0.346, 0.25, 0.4548], ["I", "4c", 0.0088, 0.25, 0.6731]], "relaxed_in": "r²SCAN+rVV10", "starting_structure": "a measured one from the Crystallography Open Database"}, "notes_on_the_results": {"notes": ["Hubbard U: Sb 4d 18.28, I 5p 1.43 and S 3p 1.37 eV. No other shell gets one. A state counts towards a U by its share on that shell, so the U is smaller, often by half, where the shell's band mixes with another.", "Band gap: those U's give 1.76 eV (Quantum ESPRESSO, which checks it, gives 1.76 eV). It is indirect, and the least direct one is 1.84 eV. In plain PBEsol, on the same structure, the gap is 1.53 eV."]}, "run_times": {"this_calculation": ["Octopus, PBEsol ACBN0 self-consistent DFT+U ground state with a second run without U (12 atoms, 16 k-points, 24×52×60 real-space grid): 11 min on 16 vCPUs (AMD EPYC)."]}}